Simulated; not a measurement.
{"formula": "Cr7C3", "space_group": "Pnma", "property": "a calculation that gave no result", "of": {"calculation": "harmonic phonons", "settings": {"functional": "r2SCAN", "listed": true, "wide": true}}, "method": {"name": "harmonic phonons, for the crystal as relaxed in r²SCAN", "program": "dft"}, "notes": ["The remaining notes are on the crystal's structure and ground state.", "r²SCAN puts the magnetic metals Cr, Fe and Co too low in energy beside many of their compounds, so one that has been made can seem unstable, most of all where that element is among its competing phases.", "r²SCAN can give a metal moments that are too large, or that the real one lacks, and can choose the wrong order."], "caution": "Some of these results are doubtful; see the notes after them.", "structure": {"cell": {"a": 4.501, "b": 6.944, "c": 11.961}, "sites": [["Cr", "4c", 0.0566, 0.25, 0.1235], ["Cr", "4c", 0.2561, 0.25, 0.7027], ["Cr", "4c", 0.2704, 0.25, 0.9141], ["Cr", "8d", 0.0485, 0.0642, 0.3103], ["Cr", "8d", 0.2527, 0.0665, 0.5171], ["C", "4c", 0.4584, 0.25, 0.063], ["C", "8d", 0.035, 0.0319, 0.8486]], "relaxed_in": "r²SCAN", "starting_structure": "a measured one from the Crystallography Open Database"}, "ground_state": {"method": "r²SCAN", "program": "dft", "energy_above_hull_meV_per_atom": 77, "magnetic_order": "antiferromagnetic"}, "notes_on_the_results": {"notes": ["The spectrum isn't settled, since shifts of the atoms by about 0.003 Å changed the energy or the moments by more than harmonic forces allow."]}, "run_times": {"this_calculation": ["r²SCAN single point, 152 runs (spin-polarised): from 5.3 min (40 atoms, 128 k-points) to 70 min (80 atoms, 64 k-points) on 16 vCPUs, summing to 71 h."]}}